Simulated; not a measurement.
{"formula": "HgCdTe2", "space_group": "Pnma", "property": "refractive index and optical absorption", "method": {"name": "r²SCAN+rVV10 by independent particles, moved to HSE06's gap, without excitons, local fields, phonons or spin–orbit coupling", "program": "dft", "known_error": "In our tests on 54 crystals with direct gaps over 1.2 eV, it missed the refractive index measured below the gap by 3% on average, while Abbe numbers were about a quarter too high, and absorption near the edge was often only half the measured."}, "notes": ["If p, d or f levels of Hg and Te form a band edge, spin–orbit coupling mixes them, which can shrink the spread between polarisations.", "The onsets share the error of HSE06's gap. In our tests on 150 semiconductors to which it gave 1 to 4 eV, HSE06 missed the measured gap by 0.3 eV on average, and was up to about 1 eV too narrow in ionic ones.", "The remaining notes are on the crystal's structure and ground state.", "Without spin–orbit coupling, a narrow gap in r²SCAN+rVV10 of a compound of Sb, Te, Hg or Tl can be too wide as well as too narrow.", "With spin–orbit coupling a gap in r²SCAN+rVV10 is usually too narrow, so it needn't be nearer the real one than the gap without."], "caution": "Some of these results are doubtful; see the notes after them.", "values": {"refractive_index_at_long_wavelengths": 2.77, "electronic_permittivity": 7.69, "refractive_index_at_589_nm": 3.31, "refractive_index_at_589_nm_by_polarisation": {"along a": 3.51, "along b": 3.41, "along c": 3.03}, "birefringence_at_long_wavelengths": 0.37, "birefringence_at_589_nm": 0.474, "abbe_number": null, "onset_of_direct_absorption_at_1_per_μm_eV": 1.24, "onset_above_band_gap_eV": 0.06, "onset_of_direct_absorption_at_10_per_μm_eV": 2.09, "direct_absorption_at_589_nm_per_μm": 10, "efficiency_of_an_ideal_solar_cell_0.5_μm_thick_by_direct_absorption_percent": 30.3}, "structure": {"cell": {"a": 11.419, "b": 4.554, "c": 12.322}, "sites": [["Hg", "4c", 0.1247, 0.25, 0.1047], ["Cd", "4c", 0.045, 0.25, 0.6333], ["Te", "4c", 0.3547, 0.25, 0.0361], ["Te", "4c", 0.5066, 0.25, 0.6458]], "relaxed_in": "r²SCAN+rVV10", "starting_structure": "a calculated one from the Alexandria database"}, "ground_state": {"method": "r²SCAN+rVV10", "program": "dft", "energy_above_hull_meV_per_atom": 126, "magnetic_order": "none"}, "notes_on_the_results": {"notes": ["Every transition is moved up by 0.38 eV, which makes the least direct gap 1.18 eV, as in HSE06. That is also its band gap.", "The transition across r²SCAN+rVV10's least direct gap, at Γ, is allowed: its Kane energy 2|p|²/m is 2.78 eV, as a mean over polarisations (0.00 along a, 8.3 along b and 0.00 along c).", "Some polarisation reaches 1 per μm at 1.18 eV, and at 1.95 eV all of them do, a spread of 0.76 eV. By axis, it is first reached at 1.63 eV along a, 1.18 eV along b and 1.95 eV along c.", "Up to 8 eV, the mean ε₂, smoothed by 0.1 eV, has peaks of 11 at 3.7 eV and 8.2 at 4.7 eV.", "Light of 589 nm lies above the direct gap, so the index there is the real part of a complex one, which we haven't tested and which can change fast with the wavelength. The mean index doesn't rise from 656 nm to 486, where it is 3.22 and 3.19, so it has no Abbe number.", "Sunlight (AM1.5G) offers 41.1 mA/cm² above the band gap of 1.18 eV, of which a film 500 nm thick on a mirror, with no reflection at its front, absorbs 37.3. With only the radiative loss of a perfect absorber with that gap, a film's efficiency would be 30.3%.", "Spin–orbit coupling, which is left out, narrows the least direct gap by 0.15 eV, and may move the onsets by as much.", "The remaining notes are on the crystal's structure and ground state.", "Another structure of this formula, one from the Materials Project in space group R3m, lies 122 meV per atom below the crystal.", "The ground state's band edges weren't searched for again with spin–orbit coupling, so its gap with that may be too wide."]}, "run_times": {"this_property": ["HSE06 single point with band energies (16 atoms, 24 k-points, bands at 2 k-points): 44 s on 32 vCPUs (AMD EPYC).", "r²SCAN+rVV10 single point with independent-particle optics (16 atoms, 72 k-points, 251 bands, k·p interpolation between the k-points): 57 s on 16 vCPUs (AMD EPYC).", "r²SCAN+rVV10 single point with independent-particle optics (16 atoms, 72 k-points, 1 k-point for the optics, 29 empty bands): 30 s on 16 vCPUs (AMD EPYC).", "Together these used 47 vCPU-minutes."]}}